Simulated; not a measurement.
{"property": "adsorption energy", "adsorbate": "O3", "adsorbate_name": "ozone", "adsorbate_formula": "O3", "surface": "bare monoclinic HfO₂(-111)", "series": ["Adsorption of oxidants on bare monoclinic HfO₂(-111), changing the oxidant", "Adsorption of O3 on bare oxides, changing the oxide", "Adsorption of O3 on bare HfO₂, changing its form and face", "Adsorption of O3 on monoclinic HfO₂(-111), changing how the surface is ended"], "definition": "The energy of the slab with one adsorbate, less those of the relaxed clean slab and the free adsorbate, so that a negative one means binding. It has no zero-point, thermal or spin–orbit term.", "method": "Plane-wave PAW DFT, with a dipole correction and Gaussian smearing of 0.01 eV, extrapolated to none. r²SCAN+rVV10 relaxed the slabs at a cutoff of 570 eV with the Γ point. rev-vdW-DF2, RPBE-D3, HSE06-D3 and ωB97M-V are self-consistent single points on those structures, at 510 eV (570 for ωB97M-V). D3 is the dftd3 library's, with zero damping for RPBE and Becke–Johnson damping for HSE06. The free adsorbate is in a box, at Γ. The DFT code's cutoffs are the middle of a smooth edge, and its single points have its search for lower electronic states. Its runs with the adsorbate are spin-polarised, with a free moment.", "slab": "The slab was cut from the bulk crystal, with 3 trilayers, of which the lowest is held. Its back is bare and relaxed. Its cell has 72 O and 36 Hf, and one adsorbate on one side, which is 0.76 per nm².", "search": "The learned potential PET-MAD with D3 proposed poses from 80 starts and 24 further moves. DFT took a few steps in 10 trials, and went on to relax 4. The search was for the whole molecule, and didn't look for its reactions, whose products may lie much lower. Starts were put in contact, so a barrier may lie between the gas and a structure here.", "known_errors": "Against 25 measured energies of small molecules on bare MgO, TiO₂ and ZnO, r²SCAN+rVV10 passed our check. It missed them by 0.12 eV on average (20% of their mean), always binding too strongly, and changes between like cases by 0.08 eV (23%). The other methods' errors in the energies were 9% in rev-vdW-DF2, 17% in RPBE-D3, 24% in HSE06-D3 and 19% in ωB97M-V. In 76 adsorptions of molecules on silicon and, less often, its oxide and nitride, mostly weak ones, the mean differences from our values corrected to CCSD(T) were 8% (0.05 eV) for r²SCAN+rVV10, 10% for rev-vdW-DF2, 12% for ωB97M-V, 15% for RPBE-D3 and 17% for HSE06-D3. In 70 random cases, two searches that were at least as thorough as this one differed by over 0.05 eV in five (by up to 1.2 eV, or about 50%), and in a sixth only one of them found a minimum with the molecule whole. So a lower structure is missed in a few per cent or more. In 25 cases, 1.3 to 2 times the area moved the energy by 0.02 eV on average (1%), and 0.19 at most. In 27 cases on nine crystalline faces, a slab half as thick again moved it by 0.01 eV on average (1%) and 0.08 at most, but on rutile TiO₂(110) the thickness moved it by up to 0.3 eV (12%).", "adsorption_energy_eV": {"r²SCAN+rVV10": -1.31, "rev-vdW-DF2": -0.85, "RPBE-D3": -0.53, "HSE06-D3": -1.01, "ωB97M-V": -1.11}, "agreement": "The 5 functionals agree on the sign. They span 0.78 eV, or 60% of r²SCAN+rVV10's value.", "log10_of_the_desorption_rate_per_s": {"about": "Only an estimate, which takes the binding energy for the barrier. Its prefactor of 1e16 per second is assumed, and could be off by two or three powers of ten. Each 0.1 eV of error in the energy is about another, and r²SCAN+rVV10 mostly binds too strongly, so the true rate is probably higher, and may lie outside the range. A reaction may come first.", "150 °C": {"r²SCAN+rVV10": 0, "range_over_the_functionals": [0, 10]}, "300 °C": {"r²SCAN+rVV10": 4, "range_over_the_functionals": [4, 11]}}, "in_r²SCAN+rVV10": {"geometry": {"about": "A bond here is a distance within 0.4 Å of the sum of two covalent radii, or 0.3 Å with H.", "binding": "2 of its O are each bonded to 1 Hf of the surface.", "bonds_to_the_surface": {"adsorbate O (which had bonds to 1 O) to surface Hf (which had bonds to 6 O)": {"ang": [2.14, 2.25], "bond_index_ICOBI": [0.53, 0.38]}}, "height_of_its_lowest_O_over_the_outermost_O_ang": 0.73, "its_most_changed_bonds_free_and_adsorbed_ang": {"O–O": [[1.257, 1.382], [1.257, 1.311]]}, "largest_move_in_the_slab_but_for_H_ang": {"O": 0.27}, "shortest_distance_to_its_periodic_images_ang": 9.67}, "parts_of_the_energy_eV": {"straining_the_slab": 1.72, "straining_the_adsorbate": 0.39, "joining_the_two_in_those_shapes": -3.42}, "rVV10's_term_within_the_whole_eV": -0.26, "bader_charges_e": {"net_on_the_adsorbate's_atoms": -0.75, "at_its_closest_bonds_before_and_after": {"adsorbate O (which had bonds to 1 O)": [-0.12, -0.52], "surface Hf (which had bonds to 6 O)": [2.69, 2.72]}}, "dipole_of_the_free_adsorbate_debye": 0.65, "shift_of_the_vacuum_level_on_adsorption_eV": 0.23, "moments_muB": {"free_adsorbate": 0.0, "clean_slab": 0.0, "slab_with_the_adsorbate": 0.0, "of_which_on_the_adsorbate_by_hirshfeld": 0.93, "largest_on_an_atom_of_the_slab": {"O": -0.76}}, "vibrations": {"about": "Harmonic and unscaled. The slab is fixed. Modes against the surface are rough, and those under 100 cm⁻¹ aren't listed.", "free_per_cm": [1244, 1152, 749], "adsorbed_per_cm": [1109, 780, 585, 362, 289, 219, 161, 154], "change_of_zero_point_energy_on_adsorption_eV": 0.04}, "other_relaxed_structures": [{"binding": "1 of its O is bonded to 2 Hf of the surface; 1 of its O is bonded to 1 O of the surface; 1 of its O is bonded to 1 Hf of the surface.", "closest_bonds": ["adsorbate O (which had bonds to 1 O) to surface Hf (which had bonds to 6 O), 2.21 Å", "adsorbate O (which had bonds to 1 O) to surface Hf (which had bonds to 7 O), 2.50 Å"], "energy_from_the_same_zero_eV": -1.22}], "structure": {"about": "In Å, from the slab's nearest atom, with z along the outward normal.", "cell_ang": [[11.87, 0.0, 0.0], [-4.945, 11.033, 0.0], [0.0, 0.0, 26.0]], "adsorbate": ["O -2.30 1.17 2.32", "O -1.07 1.21 2.78", "O -0.08 0.56 2.07"], "nearest_atoms_of_the_slab": ["Hf 0.00 0.00 0.00", "Hf -3.13 1.19 0.23", "O 1.99 -0.48 0.70", "O -1.17 1.88 -0.04", "O -1.95 -0.57 0.14", "O -4.34 -0.39 0.89", "O -3.71 3.35 0.77", "O -1.02 4.18 1.35", "O 1.23 1.54 -0.81", "O 1.94 3.34 0.84", "Hf 0.17 3.38 -0.26", "Hf 3.11 1.42 0.44", "O 0.42 -2.00 -0.59"]}}, "orbital_levels_from_the_vacuum_eV": {"about": "A thin slab's edges differ from a thick crystal's, and may be those of either face. An empty level within 1.2 eV of the vacuum is left out.", "r²SCAN+rVV10": {"clean_slab_over_the_whole_zone": {"highest_filled": -6.84, "lowest_empty": -2.36}, "free_adsorbate": {"highest_filled": -8.2, "lowest_empty": -6.0}, "clean_slab_on_the_mesh": {"highest_filled": -6.86, "lowest_empty": -2.3}, "with_the_adsorbate_on_the_mesh": {"highest_filled": -6.93, "lowest_empty": -6.19, "shares_of_those_on_the_adsorbate": [0.83, 0.02]}}, "HSE06": {"clean_slab_over_the_whole_zone": {"highest_filled": -7.52, "lowest_empty": -1.91}, "free_adsorbate": {"highest_filled": -9.38, "lowest_empty": -5.45}, "with_the_adsorbate_on_the_mesh": {"highest_filled": -7.77, "lowest_empty": -5.64, "shares_of_those_on_the_adsorbate": [0.0, 0.01]}}}, "runs_below": "They are those on the slab with its adsorbate, and any that ran out of memory. The references' had like inputs, and are left out with their warnings. The first steps were stopped after six on purpose, which the DFT code can call a failure.", "run_times": ["search for poses with the learned potential PET-MAD-S 1.6.0 and D3 (111 atoms): 1,011 s on 16 vCPUs (AMD EPYC).", "r²SCAN+rVV10 first steps from several poses in the DFT code, 3 runs (111 atoms): 242 to 531 s each on 8 vCPUs (AMD EPYC).", "r²SCAN+rVV10 relaxation, 5 runs (111 atoms): 181 to 599 s each on 8 vCPUs (AMD EPYC, Intel Xeon).", "r²SCAN+rVV10 forces at displaced structures, for vibrations, in the DFT code, 2 runs (111 atoms): 858 to 2,169 s each on 8 vCPUs (AMD EPYC).", "r²SCAN+rVV10 single point, 5 runs (111 atoms): 278 to 1,265 s each on 8 vCPUs (AMD EPYC).", "rev-vdW-DF2 and RPBE single points (111 atoms): 411 s on 8 vCPUs (AMD EPYC).", "HSE06 single point (111 atoms): 39 s on one H200.", "ωB97M-V single point (111 atoms): 72 s on one H200."]}